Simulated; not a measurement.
{"formula": "CaCd2NpO6", "space_group": "R3", "property": "refractive index and optical absorption", "method": {"name": "r²SCAN by independent particles, moved to HSE06's gap, without excitons, local fields, phonons or spin–orbit coupling", "program": "dft", "known_error": "We have no test on magnets, and in our tests on 54 other crystals with direct gaps over 1.2 eV, it missed the refractive index measured below the gap by 3% on average."}, "notes": ["In a magnet one shift for all transitions is crude, and those within an ion's own shell, which colour many such crystals, are missing. With Np, spin–orbit coupling could lower the edge by anything from almost nothing to about 1.2 eV, and no value from this spectrum is corrected for that. If p, d or f levels of Np form a band edge, spin–orbit coupling mixes them, which can brighten a weak or forbidden transition, though not one that parity forbids. r²SCAN misplaces the f levels of Np, so the transitions from or to them are unreliable.", "Spin–orbit coupling, which is left out, splits a partly filled f shell, and may change the gap and this spectrum markedly.", "The onsets share the error of HSE06's gap. We have no test on such magnets, and in our tests on four magnetic dioxides of actinides HSE06 missed the measured gap by 0.3 eV on average.", "Coordinates of k are in the reciprocal axes of the conventional cell.", "The remaining notes are on the crystal's structure and ground state.", "A partly filled 5f shell has several states in r²SCAN, and a calculation can end in one that is up to 0.1 eV per atom above the lowest, with another gap and another ranking of the magnetic orders.", "The ground state's moments on neptunium are the spins alone, without the orbital moments that spin–orbit coupling brings. The real moments on neptunium, and their order, may be quite different, or they may vanish.", "r²SCAN puts the filled 5f levels of neptunium too high and the empty ones too low, so the real gap may be much wider than r²SCAN's, as it was by 1.5 to 2 eV in our tests of three dioxides.", "With spin–orbit coupling a gap in r²SCAN is usually too narrow, so it needn't be nearer the real one than the gap without.", "r²SCAN can choose the wrong magnetic order, or give one to a crystal that really has none."], "caution": "The crystal's structure or ground state is in some doubt; see the notes after the results.", "values": {"refractive_index_at_long_wavelengths": 2.03, "electronic_permittivity": 4.13, "refractive_index_at_589_nm": 2.08, "refractive_index_at_589_nm_by_polarisation": {"across c": 2.1, "along c": 2.06}, "birefringence_at_long_wavelengths": 0.032, "birefringence_at_589_nm": 0.035, "abbe_number": 28, "onset_of_direct_absorption_at_1_per_μm_eV": 4.61, "onset_above_band_gap_eV": 0.8, "onset_of_direct_absorption_at_10_per_μm_eV": 4.74, "direct_absorption_at_589_nm_per_μm": 0, "efficiency_of_an_ideal_solar_cell_0.5_μm_thick_by_direct_absorption_percent": 0.0}, "structure": {"cell": {"a": 5.694, "c": 15.098}, "sites": [["Ca", "3a", 0, 0, 0], ["Cd", "3a", 0, 0, 0.2144], ["Cd", "3a", 0, 0, 0.7215], ["Np", "3a", 0, 0, 0.5072], ["O", "9b", 0.0138, 0.7234, 0.5931], ["O", "9b", 0.0398, 0.3391, 0.1017]], "relaxed_in": "r²SCAN", "starting_structure": "a calculated one from the Alexandria database"}, "ground_state": {"method": "r²SCAN", "program": "dft", "energy_above_hull_meV_per_atom": 31, "magnetic_order": "ferromagnetic", "kind_of_order_is_decided_in_this_method": false}, "notes_on_the_results": {"notes": ["Every transition is moved up by 1.82 eV, which makes the least direct gap 3.97 eV, as in HSE06. The band gap in HSE06 is 3.81 eV, and without phonons nothing is absorbed between the two.", "The transition across r²SCAN's least direct gap, at a point near k = (0, 0, 0.89), is forbidden or nearly so: its Kane energy 2|p|²/m is under 0.01 eV. The first transition at that point whose mean Kane energy is 1 eV or more lies 2.74 eV higher.", "Direct absorption that is under 1 per μm, but can still matter in a thick piece, begins at the least direct gap of 3.97 eV.", "The polarisations' onsets lie close together: their spread, from where one reaches 1 per μm to where all do, is 0.07 eV.", "Up to 11 eV, the mean ε₂, smoothed by 0.1 eV, has peaks of 4.2 at 5.1 eV, 5.2 at 7.1 eV and 5.3 at 8.2 eV.", "The remaining notes are on the crystal's structure and ground state.", "The magnetic order is undecided, since the lowest states are too close to rank with confidence."]}, "run_times": {"this_property": ["HSE06 single point with band energies, 2 runs (10 atoms, 4×4×4 k-mesh, bands at 3 k-points, spin-polarised): 52 s to 2.7 min each on 16 vCPUs.", "PBEsol+U single point, 2 runs (10 atoms, 16 k-points, spin-polarised): 3 to 6 s each on 4 vCPUs.", "PBEsol+U search for the lowest filling of the orbitals (10 atoms, 16 k-points, spin-polarised, light settings): 60 s on 4 vCPUs (Intel Xeon).", "r²SCAN single point with independent-particle optics, 2 runs (10 atoms, 392 k-points, spin-polarised): 63 s (1 k-point for the optics, 32 empty bands) and 5.7 min (48 empty bands, k·p interpolation between the k-points) on 16 vCPUs (Intel Xeon).", "Together these used 2.8 vCPU-hours."]}}